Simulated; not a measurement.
{"material": "amorphous SiO₂/largely crystalline HfO₂ with an oxide layer of 50% Dy and 50% Hg", "family": "dipole layers between amorphous silica and largely crystalline hafnia", "design": {"dopant": "Hg", "codopant": "Dy", "share": 50}, "added_cations_1e14_per_cm2": {"Dy": 3.63, "Hg": 3.63}, "method": "Learned potentials made this structure. NEP89 quenched the two films, and PET-MAD relaxed them, and then, with every mass set to 25 u, melted the middle of the stack at 5000 K, held it at 3200 K for 4.5 ps, cooled it to 1400 K in 9 ps and then to 100 K, and relaxed it. r²SCAN in our DFT code at 500 eV (PAW, Γ point, dipole correction) then relaxed it for up to 12 steps, towards 0.12 eV/Å. Atoms tagged 0 stayed where the potentials put them, and those tagged 2 moved as one body. The undoped stacks' and crystalline oxides' values were calculated beforehand in our DFT code, with the same PAW files. A threshold shift is the vacuum step of a blank, which is the same stack with a layer of HfO₂, less this stack's. The learned potential is poor for open 4f shells, so it melted Y in place of Dy, and only the DFT relaxation tells the two apart. There Dy is trivalent, with its 4f electrons held in the core, so their levels are left out of the gap.", "check_against_measurements": "This method missed its check: for six elements, differences between mean shifts were 0.32 V off, where 0.25 was allowed and predicting no change gives 0.44. That supports a large change's direction, and not its size. The other quantities are unchecked. Measured with Dy alone, in other stacks: about −0.25 V from a 1 nm cap, of which an unknown share reached the interface (Van Elshocht et al., Journal of Vacuum Science and Technology B 27, 209, 2009). No measured shift was compared for Hg.", "limits": "There is no silicon channel, gate metal or fixed charge, and the layer was put at the interface by hand. The potentials have no explicit long-range electrostatics. PET-MAD's energies favour large dipoles more than r²SCAN's do, so it probably exaggerates differences between layers. The slab's free faces can set its gap. The melt's height is fixed by an assumed volume for each oxide, which the added thickness mostly repeats.", "note": "This is one small glass. Its step scatters from glass to glass by 0.6 to 1.2 V, depending on the layer, so only the mean of many is a prediction. A state's shares are as our DFT code divides it among the atoms, and another division would give other shares.", "caution": "Some of these results are doubtful; see the notes after them.", "zero_of_the_shifts": "The blank only adds HfO₂ to HfO₂, which should shift nothing, yet its vacuum step lies 0.26 ± 0.05 V from that of the stack with no layer, for an unknown cause. So the zero of these shifts is unsure by about that much, and those from the blank were mostly more negative than the measured ones.", "left_out_of_the_mean_because": "the gap was under 0.2 eV", "r2SCAN": {"vacuum_step_hafnia_less_silica_eV": -0.397, "slab_gap_eV": 0.018, "highest_filled_state_shares": {"Si": 0.01, "O": 0.72, "Hf": 0.02, "Hg": 0.24, "Dy": 0.0}, "lowest_empty_state_shares": {"Si": 0.02, "O": 0.53, "Hf": 0.01, "Hg": 0.44, "Dy": 0.0}, "threshold_shift_V": -1.745, "largest_force_left_eV_per_angstrom": 0.18, "dopants": {"Dy": {"effective_coordination_number": 4.87, "oxygen_bond_angstrom": 2.248, "share_of_its_oxygens_on_Si": 0.53, "share_of_its_oxygens_on_Hf": 0.47}, "Hg": {"effective_coordination_number": 2.51, "oxygen_bond_angstrom": 2.209, "share_of_its_oxygens_on_Si": 0.64, "share_of_its_oxygens_on_Hf": 0.36}}, "Si_O_Si_bridges": 41, "oxygens_on_one_Si": 14, "O_O_bonds": 0}, "structure_from_the_learned_potentials": {"cell_angstrom": [10.5, 10.5, 29.0], "elements": "Si Si O O O Si O Si Si O O Si O O Si O O O O O O Si O O Si Si Si Si O O O Si O O O O Si O Si O O O O O Si O O O Si O O Si O Si O O Si O O O Si O Si O O O O O Si O Si O Hf O Hf O O O O O O O O O Hf Hf Hf Hf O O O O O O O Hf Hf Hf O O O O O Hf Hf O O O O Hf O Hf O O O Hf O Hf Hf O Hf O O Hf O O O O Hf Hf Hf O Hf O O O O O Hf O Hf O O O O O O O Hg Dy O Dy O Hg O O Hg O Dy Dy Hg O", "tags": "110100111011100001001011010000100110001000000011011111000101111100111011111111111121212121222112112221222221222212122122121212212121112121111222111111111111111111", "positions_angstrom": [[9.315, 5.736, 12.291], [5.744, 7.528, 9.425], [6.332, 1.3, 5.099], [2.145, 5.613, 9.85], [5.314, 8.679, 8.307], [4.929, 1.329, 5.953], [7.046, 2.748, 11.012], [8.326, 3.551, 10.469], [3.323, 1.006, 10.814], [9.841, 3.925, 6.826], [5.945, 0.742, 12.504], [1.547, 5.526, 11.372], [1.381, 3.873, 11.447], [1.359, 10.039, 5.346], [8.41, 9.022, 7.293], [3.289, 8.158, 5.526], [5.456, 6.79, 6.322], [8.302, 4.906, 11.329], [3.045, 9.826, 7.539], [9.927, 9.384, 6.864], [4.529, 6.592, 9.926], [8.284, 3.799, 7.288], [3.291, 0.508, 12.352], [9.553, 9.079, 16.494], [10.483, 0.13, 5.991], [9.056, 8.661, 12.936], [7.74, 1.018, 5.874], [6.879, 6.454, 7.017], [4.402, 2.863, 6.033], [0.426, 1.409, 6.861], [1.813, 1.51, 10.513], [3.821, 6.833, 6.305], [3.861, 0.31, 5.263], [10.113, 0.848, 15.638], [9.771, 4.903, 13.585], [8.003, 7.577, 6.688], [0.567, 2.962, 7.252], [3.082, 6.84, 7.784], [0.746, 2.757, 10.453], [7.867, 2.301, 6.86], [8.279, 9.181, 8.885], [9.19, 0.723, 5.12], [6.716, 6.516, 8.636], [3.444, 5.372, 5.679], [4.472, 10.071, 8.312], [1.948, 3.514, 6.678], [2.363, 6.285, 12.492], [3.87, 10.337, 9.803], [2.856, 9.693, 5.909], [8.509, 7.1, 12.718], [9.652, 2.638, 10.842], [3.448, 5.822, 8.979], [6.507, 8.275, 10.63], [7.568, 5.059, 16.412], [8.104, 3.951, 8.88], [0.556, 2.949, 8.871], [3.469, 4.04, 6.628], [0.092, 8.628, 13.385], [7.447, 10.14, 6.655], [7.97, 9.248, 14.025], [6.089, 1.484, 11.072], [4.594, 2.036, 10.661], [0.375, 10.138, 16.35], [0.04, 6.143, 11.294], [3.98, 4.497, 8.133], [5.157, 0.792, 7.487], [7.736, 10.448, 18.083], [6.778, 0.348, 10.114], [4.598, 0.265, 13.335], [7.414, 4.981, 6.592], [7.608, 9.463, 10.337], [8.713, 9.457, 11.505], [7.491, 6.489, 19.788], [7.658, 7.89, 18.355], [7.608, 1.294, 19.76], [7.608, 5.277, 18.085], [0.53, 7.816, 18.381], [9.296, 2.621, 20.276], [4.53, 9.187, 13.622], [2.273, 10.421, 19.982], [5.797, 5.291, 19.854], [2.645, 1.692, 18.06], [2.32, 9.527, 23.892], [9.249, 5.326, 19.994], [2.317, 2.843, 22.367], [2.056, 3.687, 18.42], [5.817, 8.092, 22.372], [2.317, 8.977, 18.509], [4.068, 6.688, 21.886], [5.835, 2.616, 20.271], [9.319, 9.523, 23.897], [7.567, 9.21, 22.08], [2.317, 1.466, 23.839], [0.563, 10.328, 18.037], [7.66, 2.667, 18.288], [4.07, 0.177, 23.464], [9.341, 9.052, 18.651], [9.31, 3.893, 18.503], [2.318, 6.717, 23.842], [0.568, 9.21, 22.076], [0.571, 6.689, 21.885], [7.726, 6.447, 15.576], [0.568, 3.96, 22.074], [5.818, 2.843, 22.367], [7.569, 0.176, 23.465], [2.316, 4.275, 23.893], [7.566, 6.69, 21.886], [2.171, 3.847, 16.274], [4.067, 1.439, 21.883], [7.568, 5.426, 23.465], [0.57, 1.438, 21.881], [9.318, 2.842, 22.366], [9.306, 7.821, 20.297], [5.819, 4.271, 23.896], [6.221, 9.213, 16.314], [4.068, 5.427, 23.467], [7.569, 1.438, 21.882], [6.02, 9.206, 18.379], [0.569, 5.426, 23.464], [9.318, 6.713, 23.839], [0.663, 1.19, 19.727], [4.068, 3.961, 22.079], [2.311, 2.574, 20.242], [9.318, 8.092, 22.371], [5.728, 7.825, 20.078], [4.071, 9.213, 22.075], [9.318, 1.462, 23.835], [3.935, 4.629, 18.216], [2.319, 8.093, 22.369], [4.094, 1.128, 19.59], [0.569, 0.177, 23.463], [1.45, 6.69, 15.447], [3.977, 6.286, 19.742], [0.523, 5.074, 18.169], [5.817, 9.521, 23.901], [5.934, 0.07, 19.907], [9.319, 4.273, 23.894], [5.081, 1.98, 18.004], [5.851, 3.738, 18.385], [0.298, 2.553, 18.273], [0.545, 6.379, 19.786], [5.819, 1.461, 23.834], [7.569, 3.961, 22.077], [5.815, 6.712, 23.842], [3.594, 7.303, 18.014], [1.813, 9.483, 16.014], [4.107, 9.91, 18.277], [6.078, 4.421, 16.357], [3.5, 1.381, 16.223], [2.35, 7.981, 13.908], [4.202, 6.905, 14.816], [7.993, 0.067, 15.801], [9.397, 0.082, 19.997], [9.878, 6.851, 15.543], [2.246, 5.229, 19.988], [8.91, 4.142, 16.357], [0.937, 8.816, 9.814], [2.367, 7.788, 20.229], [6.092, 7.912, 14.627], [3.297, 5.818, 16.314], [0.608, 4.112, 14.966], [4.684, 1.21, 14.624]]}, "structure_after_r2SCAN": {"cell_angstrom": [10.5, 10.5, 29.0], "elements": "Si Si O O O Si O Si Si O O Si O O Si O O O O O O Si O O Si Si Si Si O O O Si O O O O Si O Si O O O O O Si O O O Si O O Si O Si O O Si O O O Si O Si O O O O O Si O Si O Hf O Hf O O O O O O O O O Hf Hf Hf Hf O O O O O O O Hf Hf Hf O O O O O Hf Hf O O O O Hf O Hf O O O Hf O Hf Hf O Hf O O Hf O O O O Hf Hf Hf O Hf O O O O O Hf O Hf O O O O O O O Hg Dy O Dy O Hg O O Hg O Dy Dy Hg O", "tags": "110100111011100001001011010000100110001000000011011111000101111100111011111111111121212121222112112221222221222212122122121212212121112121111222111111111111111111", "positions_angstrom": [[9.241, 5.711, 12.254], [5.718, 7.511, 9.412], [6.332, 1.3, 5.099], [2.087, 5.617, 9.785], [5.314, 8.679, 8.307], [4.929, 1.329, 5.953], [7.027, 2.693, 11.0], [8.284, 3.534, 10.459], [3.296, 0.984, 10.832], [9.841, 3.925, 6.826], [5.932, 0.588, 12.381], [1.468, 5.539, 11.287], [1.356, 3.899, 11.427], [1.359, 10.039, 5.346], [8.41, 9.022, 7.293], [3.289, 8.158, 5.526], [5.456, 6.79, 6.322], [8.206, 4.884, 11.328], [3.045, 9.826, 7.539], [9.927, 9.384, 6.864], [4.51, 6.567, 9.922], [8.284, 3.799, 7.288], [3.296, 0.421, 12.352], [9.351, 8.77, 16.336], [10.483, 0.13, 5.991], [8.896, 8.67, 12.867], [7.74, 1.018, 5.874], [6.879, 6.454, 7.017], [4.402, 2.863, 6.033], [0.426, 1.409, 6.861], [1.772, 1.495, 10.584], [3.821, 6.833, 6.305], [3.861, 0.31, 5.263], [9.891, 0.588, 15.602], [9.767, 4.883, 13.51], [8.003, 7.577, 6.688], [0.567, 2.962, 7.252], [3.082, 6.84, 7.784], [0.719, 2.756, 10.45], [7.867, 2.301, 6.86], [8.279, 9.181, 8.885], [9.19, 0.723, 5.12], [6.716, 6.516, 8.636], [3.444, 5.372, 5.679], [4.472, 10.071, 8.312], [1.948, 3.514, 6.678], [2.25, 6.44, 12.34], [3.834, 10.328, 9.804], [2.856, 9.693, 5.909], [8.449, 7.085, 12.687], [9.629, 2.654, 10.842], [3.432, 5.813, 8.964], [6.462, 8.28, 10.618], [7.372, 4.741, 16.272], [8.104, 3.951, 8.88], [0.556, 2.949, 8.871], [3.469, 4.04, 6.628], [0.002, 8.71, 13.169], [7.447, 10.14, 6.655], [7.851, 9.216, 13.965], [6.047, 1.446, 11.016], [4.548, 2.032, 10.676], [0.161, 9.842, 16.232], [-0.059, 6.132, 11.205], [3.98, 4.497, 8.133], [5.157, 0.792, 7.487], [7.544, 10.044, 17.996], [6.703, 0.352, 9.986], [4.642, 0.071, 13.263], [7.414, 4.981, 6.592], [7.527, 9.478, 10.276], [8.63, 9.489, 11.453], [7.309, 6.102, 19.657], [7.457, 7.49, 18.205], [7.404, 0.88, 19.629], [7.377, 4.851, 17.96], [0.327, 7.409, 18.197], [9.067, 2.205, 20.09], [4.546, 8.997, 13.529], [2.076, 10.036, 19.816], [5.619, 4.888, 19.768], [2.543, 1.347, 17.838], [2.1, 9.119, 23.74], [9.04, 4.898, 19.823], [2.098, 2.435, 22.214], [1.852, 3.333, 18.282], [5.598, 7.684, 22.22], [2.132, 8.552, 18.385], [3.849, 6.281, 21.734], [5.623, 2.22, 20.078], [9.1, 9.115, 23.745], [7.348, 8.803, 21.927], [2.098, 1.059, 23.687], [0.399, 9.937, 17.906], [7.435, 2.225, 18.086], [3.851, -0.23, 23.312], [9.135, 8.654, 18.504], [9.113, 3.468, 18.332], [2.099, 6.31, 23.69], [0.349, 8.802, 21.924], [0.352, 6.282, 21.733], [7.65, 6.148, 15.506], [0.348, 3.553, 21.922], [5.599, 2.436, 22.215], [7.35, -0.232, 23.313], [2.096, 3.868, 23.741], [7.347, 6.283, 21.734], [2.072, 3.515, 16.128], [3.848, 1.032, 21.731], [7.349, 5.019, 23.313], [0.351, 1.031, 21.729], [9.099, 2.435, 22.214], [9.108, 7.4, 20.125], [5.6, 3.864, 23.744], [6.083, 8.916, 16.202], [3.848, 5.019, 23.315], [7.35, 1.031, 21.73], [5.802, 8.801, 18.261], [0.35, 5.018, 23.312], [9.099, 6.306, 23.687], [0.425, 0.784, 19.627], [3.849, 3.553, 21.926], [2.114, 2.154, 20.055], [9.099, 7.685, 22.218], [5.506, 7.418, 19.912], [3.852, 8.805, 21.923], [9.099, 1.055, 23.683], [3.783, 4.187, 18.122], [2.1, 7.686, 22.217], [3.861, 0.708, 19.482], [0.35, -0.23, 23.31], [1.514, 6.338, 15.394], [3.787, 5.88, 19.629], [0.291, 4.674, 17.988], [5.598, 9.113, 23.749], [5.705, -0.326, 19.764], [9.1, 3.866, 23.742], [4.917, 1.556, 17.852], [5.692, 3.404, 18.321], [0.145, 2.142, 18.15], [0.321, 5.973, 19.634], [5.6, 1.053, 23.682], [7.35, 3.553, 21.924], [5.596, 6.304, 23.69], [3.458, 6.874, 17.866], [1.587, 9.215, 15.787], [3.891, 9.519, 18.107], [5.821, 4.21, 16.204], [3.51, 1.089, 16.093], [2.486, 7.806, 14.114], [4.228, 6.691, 14.772], [7.758, -0.056, 15.814], [9.194, -0.345, 19.87], [9.902, 6.53, 15.671], [2.027, 4.831, 19.815], [8.664, 3.755, 16.194], [1.009, 8.704, 11.14], [2.164, 7.382, 20.059], [6.132, 7.655, 14.52], [3.426, 5.356, 16.186], [0.533, 3.904, 14.838], [4.809, 0.977, 14.578]]}, "notes_on_the_results": {"known_limit": "Where our DFT code holds a lanthanide's 4f shell in the core, it uses pslibrary's PAW files with an added f projector. That projector was set by agreement with VASP, so a repeat in VASP isn't wholly independent. "}, "run_times": ["melt and quench of 2 cells with the learned potential PET-MAD, 64 runs (162 atoms): 2,277 to 5,205 s each on 4 vCPUs (AMD EPYC, Intel Xeon).", "r²SCAN relaxation in our DFT code, 122 runs (162 atoms): 187 to 1,549 s each on 16 vCPUs (AMD EPYC, Intel Xeon).", "HSE06 single point in our DFT code, 3 runs (162 atoms): 560 to 1,473 s each on 16 vCPUs (AMD EPYC, Intel Xeon)."]}